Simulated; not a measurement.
{"material": "amorphous SiO₂/largely crystalline HfO₂ with an oxide layer of 75% Tb and 25% Y", "family": "dipole layers between amorphous silica and largely crystalline hafnia", "design": {"dopant": "Tb", "codopant": "Y", "share": 25}, "added_cations_1e14_per_cm2": {"Tb": 5.44, "Y": 1.81}, "method": "Learned potentials made this structure. NEP89 quenched the two films, and PET-MAD relaxed them, and then, with every mass set to 25 u, melted the middle of the stack at 5000 K, held it at 3200 K for 4.5 ps, cooled it to 1400 K in 9 ps and then to 100 K, and relaxed it. r²SCAN in our DFT code at 500 eV (PAW, Γ point, dipole correction) then relaxed it for up to 12 steps, towards 0.12 eV/Å. Atoms tagged 0 stayed where the potentials put them, and those tagged 2 moved as one body. The undoped stacks' and crystalline oxides' values were calculated beforehand in our DFT code, with the same PAW files. A threshold shift is the vacuum step of a blank, which is the same stack with a layer of HfO₂, less this stack's. The learned potential is poor for open 4f shells, so it melted Y in place of Tb, and only the DFT relaxation tells the two apart. There Tb is trivalent, with its 4f electrons held in the core, so their levels are left out of the gap.", "check_against_measurements": "This method missed its check: for six elements, differences between mean shifts were 0.32 V off, where 0.25 was allowed and predicting no change gives 0.44. That supports a large change's direction, and not its size. The other quantities are unchecked. No measured shift was compared for Tb. Measured with Y alone, in other stacks: −0.14 V for 0.1 nm of its oxide, and −0.22 V for 0.7 nm (Zheng et al., IEEE Transactions on Electron Devices, 2022).", "limits": "There is no silicon channel, gate metal or fixed charge, and the layer was put at the interface by hand. The potentials have no explicit long-range electrostatics. PET-MAD's energies favour large dipoles more than r²SCAN's do, so it probably exaggerates differences between layers. The slab's free faces can set its gap. The melt's height is fixed by an assumed volume for each oxide, which the added thickness mostly repeats.", "note": "This is one small glass. Its step scatters from glass to glass by 0.6 to 1.2 V, depending on the layer, so only the mean of many is a prediction. A state's shares are as our DFT code divides it among the atoms, and another division would give other shares.", "caution": "Some of these results are doubtful; see the notes after them.", "zero_of_the_shifts": "The blank only adds HfO₂ to HfO₂, which should shift nothing, yet its vacuum step lies 0.26 ± 0.05 V from that of the stack with no layer, for an unknown cause. So the zero of these shifts is unsure by about that much, and those from the blank were mostly more negative than the measured ones.", "threshold_shift_of_all_cells_V": {"mean": -0.45, "standard_error": 0.07, "cells": 126, "mean_from_the_stack_with_no_layer": -0.193}, "r2SCAN": {"vacuum_step_hafnia_less_silica_eV": 0.031, "slab_gap_eV": 4.025, "highest_filled_state_shares": {"Si": 0.0, "O": 0.96, "Hf": 0.04, "Tb": 0.0, "Y": 0.0}, "lowest_empty_state_shares": {"Si": 0.07, "O": 0.6, "Hf": 0.23, "Tb": 0.08, "Y": 0.02}, "threshold_shift_V": -1.575, "largest_force_left_eV_per_angstrom": 0.057, "dopants": {"Tb": {"effective_coordination_number": 4.79, "oxygen_bond_angstrom": 2.25, "share_of_its_oxygens_on_Si": 0.36, "share_of_its_oxygens_on_Hf": 0.68}, "Y": {"effective_coordination_number": 5.19, "oxygen_bond_angstrom": 2.254, "share_of_its_oxygens_on_Si": 0.27, "share_of_its_oxygens_on_Hf": 0.82}}, "Si_O_Si_bridges": 43, "oxygens_on_one_Si": 10, "O_O_bonds": 0}, "structure_from_the_learned_potentials": {"cell_angstrom": [10.5, 10.5, 29.0], "elements": "Si O Si Si Si O O O O Si O O Si O O O O O Si O O Si O O Si Si O Si O Si O O O O Si O O Si O Si O O O Si Si O Si Si Si O Si O O O Si O O O O O O O O Si O O O O O Si O O Hf O Hf O O O O O O Hf O O O Hf Hf O Hf O O Hf Hf Hf O O Hf O Hf O O Hf Hf Hf O Hf O O O Hf O O Hf Hf Hf O O O O O O Hf O O Hf O O O O O O O O O O Hf O O Hf Hf O O O O Tb O O O O Y O O O O O O O Tb Tb Y Tb O Tb Tb", "tags": "00001001110001000001110011011001110110111000011011000011100110111100100022121212221221212222211121112112212222112212212112211122222111111211111111111111111111111111", "positions_angstrom": [[8.664, 9.329, 6.125], [10.185, 8.838, 6.064], [7.684, 6.596, 5.978], [7.259, 2.282, 8.404], [9.709, 6.68, 13.338], [2.057, 10.131, 6.046], [5.978, 1.662, 7.61], [2.744, 5.59, 11.333], [3.219, 7.232, 15.979], [2.769, 2.34, 9.008], [9.453, 3.037, 5.131], [3.985, 9.291, 7.521], [4.941, 5.082, 6.151], [1.947, 9.903, 10.22], [10.035, 4.465, 7.38], [1.264, 8.725, 8.11], [8.048, 9.364, 7.645], [1.68, 3.224, 8.177], [7.469, 8.053, 8.444], [6.135, 1.501, 11.739], [3.703, 7.292, 9.539], [7.686, 1.191, 11.329], [6.226, 5.941, 5.635], [8.746, 0.332, 5.514], [5.259, 4.397, 9.061], [4.076, 6.48, 10.9], [8.416, 2.32, 7.288], [1.99, 0.505, 11.389], [4.14, 3.214, 9.34], [5.539, 1.998, 6.064], [4.389, 0.881, 5.794], [10.271, 7.575, 14.506], [1.099, 7.407, 10.41], [2.453, 1.912, 10.579], [3.386, 0.126, 6.835], [3.144, 0.088, 12.442], [0.608, 4.925, 9.862], [2.026, 5.938, 5.998], [9.924, 9.287, 10.158], [8.693, 8.73, 11.06], [6.725, 3.729, 8.974], [6.88, 1.986, 5.142], [7.811, 8.13, 5.377], [4.512, 8.522, 8.822], [0.859, 4.606, 8.294], [0.568, 2.142, 14.146], [10.071, 1.238, 13.253], [1.22, 8.806, 6.488], [1.15, 5.934, 11.028], [5.132, 5.256, 10.445], [9.922, 4.499, 5.751], [8.8, 5.603, 5.356], [1.813, 5.718, 7.599], [5.887, 7.891, 8.304], [8.464, 4.772, 15.364], [9.357, 0.125, 14.156], [7.732, 10.007, 11.517], [4.932, 5.23, 7.755], [3.539, 5.602, 5.533], [4.82, 9.61, 9.95], [0.559, 0.615, 12.07], [0.9, 5.006, 5.235], [7.81, 1.507, 9.721], [0.908, 8.814, 9.68], [7.791, 7.91, 9.999], [0.308, 5.876, 12.382], [4.967, 3.49, 5.84], [1.839, 7.519, 5.745], [8.75, 5.455, 13.892], [8.409, 1.913, 5.717], [7.998, 6.759, 7.592], [3.024, 1.074, 8.079], [6.204, 5.276, 22.343], [7.316, 3.526, 22.053], [4.14, 1.23, 17.79], [10.037, 0.024, 21.855], [3.204, 7.49, 18.636], [7.646, 1.777, 23.867], [6.171, 1.766, 20.257], [4.838, 1.774, 23.819], [10.036, 3.519, 21.851], [3.54, 0.023, 23.442], [3.976, 2.188, 13.713], [2.068, 0.023, 22.05], [7.317, 0.028, 22.053], [2.557, 8.781, 17.103], [0.952, 1.773, 22.332], [5.478, 6.331, 17.919], [0.954, 8.773, 22.334], [2.396, 8.774, 23.864], [2.395, 1.776, 23.858], [8.792, 3.523, 23.44], [0.954, 5.272, 22.333], [9.277, 2.952, 19.84], [6.175, 7.83, 15.518], [8.838, 1.851, 12.248], [6.205, 8.778, 22.341], [0.167, 0.724, 17.22], [0.094, 7.254, 19.421], [2.541, 10.49, 18.426], [4.788, 0.026, 21.859], [4.859, 6.941, 19.766], [3.558, 5.726, 17.346], [8.791, 0.026, 23.442], [7.648, 5.274, 23.869], [3.347, 0.376, 14.607], [10.09, 1.774, 23.811], [4.838, 5.275, 23.817], [2.066, 7.023, 22.051], [6.202, 1.777, 22.342], [8.764, 7.512, 19.116], [6.08, 0.439, 17.824], [3.54, 7.022, 23.443], [3.538, 3.523, 23.442], [0.615, 0.242, 19.112], [10.035, 7.022, 21.851], [4.838, 8.773, 23.814], [6.087, 5.344, 20.292], [2.395, 5.273, 23.863], [8.728, 5.875, 16.489], [3.564, 2.433, 19.32], [8.794, 7.024, 23.442], [7.648, 8.78, 23.868], [0.966, 1.926, 20.193], [1.952, 3.767, 19.366], [7.977, 9.366, 16.738], [4.787, 7.024, 21.858], [10.09, 5.272, 23.808], [4.787, 3.524, 21.859], [2.067, 3.525, 22.046], [10.09, 8.769, 23.81], [7.625, 3.512, 18.926], [4.212, 9.97, 16.489], [6.026, 8.562, 20.068], [9.043, 1.03, 19.382], [5.084, 3.248, 15.084], [0.88, 5.382, 20.14], [7.316, 7.027, 22.058], [6.195, 9.894, 15.876], [5.441, 3.55, 19.566], [0.653, 8.27, 17.65], [0.718, 8.959, 20.19], [5.338, 3.046, 17.53], [2.106, 4.288, 17.431], [10.066, 9.364, 15.723], [4.184, 4.913, 15.668], [5.224, 4.458, 13.377], [0.003, 3.397, 18.442], [8.943, 7.711, 12.267], [7.505, 2.444, 16.964], [5.013, 9.819, 14.114], [3.236, 1.899, 16.106], [3.696, 4.998, 19.407], [6.217, 1.448, 15.408], [4.644, 7.37, 12.122], [9.258, 3.409, 15.816], [6.934, 4.153, 15.496], [0.769, 2.655, 16.27], [5.265, 9.752, 11.954], [7.443, 7.21, 17.372], [4.563, 3.112, 11.919], [1.851, 9.766, 15.358], [7.155, 10.397, 19.604], [4.8, 6.633, 14.402]]}, "structure_after_r2SCAN": {"cell_angstrom": [10.5, 10.5, 29.0], "elements": "Si O Si Si Si O O O O Si O O Si O O O O O Si O O Si O O Si Si O Si O Si O O O O Si O O Si O Si O O O Si Si O Si Si Si O Si O O O Si O O O O O O O O Si O O O O O Si O O Hf O Hf O O O O O O Hf O O O Hf Hf O Hf O O Hf Hf Hf O O Hf O Hf O O Hf Hf Hf O Hf O O O Hf O O Hf Hf Hf O O O O O O Hf O O Hf O O O O O O O O O O Hf O O Hf Hf O O O O Tb O O O O Y O O O O O O O Tb Tb Y Tb O Tb Tb", "tags": "00001001110001000001110011011001110110111000011011000011100110111100100022121212221221212222211121112112212222112212212112211122222111111211111111111111111111111111", "positions_angstrom": [[8.664, 9.329, 6.125], [10.185, 8.838, 6.064], [7.684, 6.596, 5.978], [7.259, 2.282, 8.404], [9.749, 6.768, 13.292], [2.057, 10.131, 6.046], [5.978, 1.662, 7.61], [2.762, 5.615, 11.298], [3.234, 7.442, 15.826], [2.778, 2.352, 8.993], [9.453, 3.037, 5.131], [3.985, 9.291, 7.521], [4.941, 5.082, 6.151], [1.964, 9.913, 10.212], [10.035, 4.465, 7.38], [1.264, 8.725, 8.11], [8.048, 9.364, 7.645], [1.68, 3.224, 8.177], [7.469, 8.053, 8.444], [6.168, 1.565, 11.691], [3.687, 7.292, 9.497], [7.716, 1.257, 11.296], [6.226, 5.941, 5.635], [8.746, 0.332, 5.514], [5.272, 4.405, 9.054], [4.088, 6.505, 10.863], [8.416, 2.32, 7.288], [1.992, 0.545, 11.352], [4.145, 3.23, 9.305], [5.539, 1.998, 6.064], [4.389, 0.881, 5.794], [10.332, 7.682, 14.428], [1.097, 7.429, 10.397], [2.432, 1.95, 10.544], [3.386, 0.126, 6.835], [3.167, 0.17, 12.387], [0.606, 4.943, 9.855], [2.026, 5.938, 5.998], [9.928, 9.334, 10.094], [8.715, 8.798, 11.024], [6.733, 3.73, 8.967], [6.88, 1.986, 5.142], [7.811, 8.13, 5.377], [4.512, 8.522, 8.822], [0.859, 4.606, 8.294], [0.607, 2.334, 13.958], [10.094, 1.381, 13.155], [1.22, 8.806, 6.488], [1.165, 5.957, 11.014], [5.154, 5.292, 10.413], [9.922, 4.499, 5.751], [8.8, 5.603, 5.356], [1.813, 5.718, 7.599], [5.887, 7.891, 8.304], [8.453, 4.904, 15.273], [9.353, 0.314, 14.086], [7.777, 10.079, 11.5], [4.932, 5.23, 7.755], [3.539, 5.602, 5.533], [4.813, 9.633, 9.917], [0.551, 0.649, 12.008], [0.9, 5.006, 5.235], [7.842, 1.498, 9.681], [0.916, 8.838, 9.674], [7.786, 7.96, 9.998], [0.349, 5.919, 12.379], [4.967, 3.49, 5.84], [1.839, 7.519, 5.745], [8.735, 5.582, 13.801], [8.409, 1.913, 5.717], [7.998, 6.759, 7.592], [3.024, 1.074, 8.079], [6.182, 5.524, 22.137], [7.293, 3.774, 21.847], [4.115, 1.403, 17.702], [10.014, 0.272, 21.649], [3.168, 7.69, 18.488], [7.624, 2.025, 23.661], [6.182, 1.998, 20.042], [4.815, 2.021, 23.613], [10.014, 3.767, 21.645], [3.517, 0.271, 23.236], [3.973, 2.296, 13.656], [2.045, 0.27, 21.844], [7.295, 0.276, 21.848], [2.539, 8.968, 16.987], [0.93, 2.021, 22.126], [5.438, 6.527, 17.729], [0.932, 9.021, 22.129], [2.373, 9.022, 23.659], [2.372, 2.024, 23.652], [8.769, 3.771, 23.234], [0.931, 5.52, 22.127], [9.25, 3.238, 19.645], [6.268, 7.998, 15.395], [8.874, 1.979, 12.14], [6.182, 9.025, 22.135], [0.148, 0.911, 17.064], [0.066, 7.47, 19.277], [2.493, 10.694, 18.287], [4.766, 0.274, 21.653], [4.833, 7.164, 19.588], [3.519, 5.928, 17.187], [8.769, 0.274, 23.236], [7.626, 5.522, 23.663], [3.353, 0.505, 14.542], [10.067, 2.022, 23.606], [4.816, 5.523, 23.612], [2.044, 7.271, 21.845], [6.179, 2.025, 22.136], [8.745, 7.761, 18.971], [6.066, 0.631, 17.683], [3.518, 7.27, 23.237], [3.515, 3.771, 23.236], [0.574, 0.476, 18.969], [10.012, 7.27, 21.645], [4.815, 9.021, 23.609], [6.073, 5.584, 20.088], [2.372, 5.521, 23.658], [8.745, 6.018, 16.38], [3.549, 2.658, 19.17], [8.771, 7.272, 23.237], [7.625, 9.028, 23.663], [0.948, 2.17, 19.994], [1.934, 3.983, 19.197], [7.971, 9.567, 16.697], [4.764, 7.272, 21.652], [10.067, 5.52, 23.602], [4.764, 3.772, 21.654], [2.044, 3.773, 21.841], [10.067, 9.017, 23.605], [7.607, 3.777, 18.713], [4.202, 10.136, 16.401], [6.0, 8.776, 19.863], [9.02, 1.326, 19.141], [5.079, 3.398, 15.02], [0.846, 5.599, 19.943], [7.294, 7.275, 21.852], [6.198, 10.063, 15.795], [5.437, 3.777, 19.374], [0.638, 8.43, 17.491], [0.69, 9.192, 20.003], [5.332, 3.191, 17.351], [2.104, 4.464, 17.256], [10.048, 9.499, 15.642], [4.172, 5.079, 15.538], [5.256, 4.554, 13.286], [-0.023, 3.635, 18.243], [8.987, 7.783, 12.215], [7.526, 2.556, 16.843], [4.988, 9.882, 14.057], [3.215, 2.043, 16.019], [3.672, 5.21, 19.227], [6.24, 1.576, 15.255], [4.663, 7.438, 12.042], [9.234, 3.523, 15.662], [6.921, 4.315, 15.425], [0.788, 2.828, 16.117], [5.314, 9.833, 11.922], [7.438, 7.348, 17.261], [4.578, 3.182, 11.867], [1.82, 9.951, 15.254], [7.198, 10.585, 19.424], [4.848, 6.796, 14.315]]}, "notes_on_the_results": {"known_limit": "Where our DFT code holds a lanthanide's 4f shell in the core, it uses pslibrary's PAW files with an added f projector. That projector was set by agreement with VASP, so a repeat in VASP isn't wholly independent. "}, "run_times": ["melt and quench of 2 cells with the learned potential PET-MAD, 64 runs (164 atoms): 2,499 to 4,549 s each on 4 vCPUs (AMD EPYC, Intel Xeon).", "r²SCAN relaxation in our DFT code, 127 runs (164 atoms): 147 to 1,082 s each on 16 vCPUs (AMD EPYC, Intel Xeon).", "HSE06 single point in our DFT code, 4 runs (164 atoms): 562 to 1,181 s each on 16 vCPUs (AMD EPYC, Intel Xeon)."]}